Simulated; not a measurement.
{"formula": "NaNiHP2O7", "space_group": "P-1", "property": "effective masses", "method": {"name": "r²SCAN+U without spin–orbit coupling or phonons, as the bare bands' conductivity masses, averaged over each edge's carriers at 300 K", "program": "The DFT code and BoltzTraP2 26.3.1"}, "notes": ["A carrier's mass is the harmonic mean over directions.", "The distance to the next band is the least at one k-point, among the states within 0.1 eV of the edge.", "The moments are held in their order, which a real crystal may have lost at 300 K. Another order, even of nearly the same energy, can halve or double a heavy mass.", "Values are capped at 50 mₑ. A heavier mass is only rough, and the interpolation's noise can make it far too light.", "These masses can depend strongly on the U, and with the same U two codes differed by a quarter in one of our tests. Real carriers in such a crystal may hop as small polarons, which are left out.", "The remaining notes are on the crystal's structure and ground state.", "In our tests on oxides of divalent Mn or Ni, the gap in r²SCAN with a U was mostly too narrow, by up to 1.8 eV.", "r²SCAN+U can choose the wrong magnetic order, or give one to a crystal that really has none."], "caution": "Some of these results are doubtful; see the notes after them.", "values": {"electron_mass_mₑ": "over 50", "electron_masses_by_direction_mₑ": {"at 2° from [101]": "over 50", "at 3° from [10−1]": "over 50", "at 2° from the normal to the ac plane": "over 50"}, "electron_density_of_states_mass_mₑ": 22, "effective_density_of_conduction_states_at_300_K_per_cm3": 2.6e+21, "distance_to_the_next_conduction_band_of_its_spin_eV": 0.01, "hole_mass_mₑ": 33, "hole_masses_by_direction_mₑ": {"at 16° from [101]": 16, "at 13° from the normal to the ac plane": 48, "at 12° from [10−1]": "over 50"}, "hole_density_of_states_mass_mₑ": 15, "effective_density_of_valence_states_at_300_K_per_cm3": 1.5e+21, "distance_to_the_next_valence_band_of_its_spin_eV": 0.04}, "structure": {"cell": {"a": 6.455, "b": 6.508, "c": 6.585, "alpha": 67.04, "beta": 84.05, "gamma": 87.74}, "sites": [["Na", "2i", 0.1609, 0.3144, 0.2393], ["Ni", "2i", 0.3569, 0.7134, 0.3902], ["H", "2i", 0.2165, 0.5734, 0.8002], ["P", "2i", 0.1396, 0.2602, 0.7196], ["P", "2i", 0.3809, 0.8364, 0.8661], ["O", "2i", 0.04, 0.7631, 0.3993], ["O", "2i", 0.0912, 0.3815, 0.8745], ["O", "2i", 0.2067, 0.0132, 0.8749], ["O", "2i", 0.301, 0.7232, 0.7168], ["O", "2i", 0.33, 0.3634, 0.5523], ["O", "2i", 0.3835, 0.6664, 0.0988], ["O", "2i", 0.4185, 0.0454, 0.2478]], "relaxed_in": "r²SCAN+U (U = 2.4 eV on Ni)", "starting_structure": "a calculated one from the Alexandria database"}, "ground_state": {"method": "r²SCAN+U", "program": "dft", "energy_above_hull_meV_per_atom": 0, "magnetic_order": "antiferromagnetic"}, "notes_on_the_results": {"notes": ["Electrons: 56 mₑ at 2° from [101], 110 at 3° from [10−1] and 270 at 2° from the normal to the ac plane, with a harmonic mean of 97. Their density-of-states mass, with all bands and valleys, is 22.2 mₑ. At the edge's own wavevector, the next band of its spin lies 0.04 eV higher. Among the states within 0.1 eV of the edge, that vertical distance falls to about 0.01 eV.", "Holes: 16.4 mₑ at 16° from [101], 48.2 at 13° from the normal to the ac plane and 98 at 12° from [10−1], with a harmonic mean of 32.7. Their density-of-states mass, with all bands and valleys, is 15.0 mₑ. At the edge's own wavevector, the next band of its spin lies 0.19 eV lower. Among the states within 0.1 eV of the edge, that vertical distance falls to about 0.04 eV.", "The magnetic cell is twice as large as the crystal's primitive cell. That folds the bands, so the next band can be the same one, brought from another wavevector."], "on_the_method": {"known_error": "We have no test on magnets or on bands as narrow as its electrons' and holes', whose masses depend strongly on the functional and the U, and whose real carriers often hop as small polarons."}}, "run_times": {"this_property": ["r²SCAN+U single point with band energies, 7 runs (48 atoms, 90 k-points, spin-polarised): from 88 s (bands at 1 k-point) to 5.7 min (bands at 160 k-points) on 16 vCPUs (Intel Xeon), summing to 23 min.", "BoltzTraP2, band interpolation and Boltzmann transport (48 atoms, 26 bands, 203 irreducible k-points): 5 s on 4 vCPUs (AMD EPYC).", "Together these used 6.1 vCPU-hours."]}}